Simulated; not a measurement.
{"formula": "NaLi2CuBr4", "space_group": "I-42m", "property": "point defect", "of": {"defect": "Ho on Na's site"}, "method": {"name": "r²SCAN+rVV10 supercell at one k-point, searched from several starting structures in PBEsol, corrected for its size, and set against HSE06's band edges, with the 4f electrons of Ho held in the core, as many as Ho³⁺ has", "program": "VASP 6.6.1, with our DFT code for the band edges and the permittivity, and pydefect 0.10.1 for the correction", "known_error": "This sort of defect wasn't checked systematically, but donors' levels deeper than 0.1 eV were 0.4 eV from measured ones on average, and anion vacancies' 0.6 eV; any level at which the 4f shell of Ho gains or loses an electron is missing, and so is any charge that needs one; formation energies were 0.5 eV off for Schottky and Frenkel pairs, nearly all in halides, and a like calculation of neutral oxygen vacancies was 0.8 eV off."}, "notes": ["Charges from +2 to −2 were calculated, in a supercell of 48 atoms whose images lie 11.1 Å apart. There, at one mean-value k-point, away from Γ, VASP relaxed 19 defect structures with PBEsol, and then, with r²SCAN+rVV10, the best at each charge that the defect held. A relaxation stops, often at its first step in the second functional, once it is predicted to gain under 4 meV more in the first or 8 meV in the second, and that gain is counted. One that runs out of steps may have up to 50 meV left. The size correction (after Kumagai and Oba) uses a static permittivity of 4.7.", "Only the nearest neighbours are listed, so longer bonds may be left out.", "The remaining notes are on the crystal's structure and ground state.", "r²SCAN binds monovalent Cu in halides too weakly against divalent Cu and the metal, by 0.3 to 0.5 eV for each Cu atom in our tests against measurement. So it makes the real CuCl, CuBr and CuI unstable, and halides with less Cu too stable.", "r²SCAN+rVV10 puts Cu's and Ag's filled d levels too high, so such a compound's gap is typically 1 to 2 eV too narrow, and can close."], "caution": "Some of these results are doubtful; see the notes after them.", "structure": {"cell": {"a": 6.039, "c": 11.353}, "sites": [["Na", "2a", 0, 0, 0], ["Li", "4d", 0, 0.5, 0.25], ["Cu", "2b", 0, 0, 0.5], ["Br", "8i", 0.2263, 0.2263, 0.3675]], "relaxed_in": "r²SCAN+rVV10", "starting_structure": "a calculated one from the Alexandria database"}, "values": {"stable_charges": null, "transition_levels": null, "formation_energy_with_fermi_level_at_valence_band_top_eV": null, "formation_energy_with_fermi_level_in_mid_gap_eV": null}, "ground_state": {"method": "r²SCAN+rVV10", "program": "our DFT code", "energy_above_hull_meV_per_atom": 66, "magnetic_order": "none"}, "notes_on_the_results": {"notes": ["The band edges are HSE06's, by our DFT code, 4.0 eV apart. Aligned by the mean electrostatic potential, HSE06's valence-band top lies 1.13 eV below r²SCAN+rVV10's, and its conduction-band bottom 0.26 eV above r²SCAN+rVV10's, whose gap is 2.64 eV with the supercell's settings. Unless it is said below, a deep level stays put while those edges move, so its depth changes by that edge's shift.", "The defect's levels aren't settled, since at a charge of +2, −1 and −2 the whole cell rearranged. Started from the same rearrangement, the perfect supercell gains nothing that matters in PBEsol, so the rearrangement is the defect's own, and reaches too far for this cell.", "The study goes on without counting those runs of the defect, so none of the numbers below is settled. That leaves no calculated state at a charge of +2, −1 and −2, though one there may be stable. It may lie far lower, so any formation energy below may be far too high, and any charge beyond those that were calculated is a guess. As the Fermi level rises through the gap, the defect's charge goes from +1 to 0. (+1/0) lies 2.18 eV above the valence-band top and 1.85 eV below the conduction-band bottom.", "At a charge of +1, with one unpaired electron and 76% of the atoms' spin on one Ho and one Cu, it has 6 Br at 2.72 to 3.12 Å and 1 Cu at 2.80 Å, where Na had 4 Br at 2.78 Å, and lies 1.2 Å off the site, and one Cu atom has moved 1.6 Å towards the defect's site. At a charge of 0, it has 1 Cu at 2.60 Å and 4 Br at 2.70 to 3.03 Å, where Na had 4 Br at 2.78 Å, and lies 0.6 Å off the site, and one Cu atom has moved 1.7 Å towards the defect's site.", "Formation energy, not settled: 4.72 eV with the Fermi level in mid-gap (2.71 eV at the valence-band top and 4.88 eV at the conduction-band bottom), with chemical potentials, counted from the elements at 0 K, of −6.39 eV for Ho and −2.89 eV for Na, in equilibrium with elemental Cu, solid Cu₃Br₄ from OQMD, solid NaBr from the Materials Project and solid HoBr₃ (structure by analogy). By these energies the crystal can't form from Br₂ at 1000 K and 1 bar (−1.08 eV for Br), so, of the growths that its competing phases allow, the one that needs the least of that gas is taken, whether or not it is the best. These energies put the crystal 66 meV per atom above its competing phases of other formulas, so it is taken as level with them, which narrows the chemical potentials' range or fixes them.", "At a charge of 0 the defect can capture a hole from the valence-band top, which frees 2.18 eV. Its luminescence isn't settled, since its levels aren't, so these numbers are only for information. The atoms then move, by 23.1 amu^½ Å in mass-weighted distance, and give 0.94 eV to phonons, so the emission peaks at 1.23 eV. Of that relaxation, 0.24 eV is the correction for the cell's size, mostly for the ions' polarisation beyond it. The motion and its forces are only those within the cell. By the forces that set off that motion, the phonons' mean energy is 24 meV, and so the Huang–Rhys factor is 40. That makes the band 0.35 eV wide at half its height in the cold, and 0.54 eV at 300 K. The two states' parabolas cross 0.40 eV up, which is the classical barrier to capture without light. Any error in HSE06's gap passes into these energies.", "At a charge of +2, 0 and −2 at least one starting structure didn't settle, or rearranged the whole cell, and is left out. The 4f electrons of Ho are held in the core, so any band edge, level or trapping that they would bring is left out.", "These further numbers aren't settled. States at a charge of +2, −1 and −2 aren't counted, since the whole cell rearranged. If they are counted, then by r²SCAN+rVV10's own states, at +2, +1, 0, −1 and −2, (+2/+1) lies 1.89 eV below the conduction-band bottom, (0/−2) lies 0.68 eV below the conduction-band bottom and the uncounted state at a charge of −1 misses being stable by 0.02 eV. The formation energy in mid-gap is then 4.59 eV, under the conditions of growth that favour the defect most."]}, "run_times": {"this_property": ["Our DFT code, r²SCAN single point, 2 runs (8 atoms): 10 s (75 k-points) and 13 s (200 k-points) on 4 vCPUs (Intel Xeon).", "Our DFT code, r²SCAN single point with band energies, 3 runs (8 atoms): from 11 s (75 k-points, bands at 3 k-points) to 16 s (75 k-points, bands at 49 k-points) on 4 vCPUs (Intel Xeon), summing to 40 s.", "Our DFT code, HSE06 single point (8 atoms, 75 k-points): 33 s on 16 vCPUs (Intel Xeon).", "Our DFT code, r²SCAN DFPT Γ-point phonons, permittivity and Born charges with their ground state (8 atoms, 75 k-points, further k-points of its own for the field's response): 25 s on 16 vCPUs (Intel Xeon).", "pydefect, finite-size charge corrections, 21 runs: 2 s each on 4 vCPUs (Intel Xeon), summing to 42 s.", "Its runs, timed or not, include those on the perfect crystal, and any on an element, but not those behind its hull of competing phases."]}}